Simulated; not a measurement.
{"defect": "a vacancy of N", "place": "0.4 Å into the amorphous Si₂N₂O from interface 1, Si(001) under Si₂N₂O", "stack": "Si₂N₂O on Si(001)", "series": ["the N vacancy in a stack of Si₂N₂O on Si(001), by its depth at interface 1, Si(001) under Si₂N₂O"], "model": "The clean cell has 244 atoms and is 11.5 × 11.5 Å in the plane. It repeats 18 Å of Si and 10 Å of amorphous Si₂N₂O, with no vacuum. In the plane the Si has r²SCAN's lattice constant (a = 5.444 Å). The film is one small, fully bonded network of about 2.9 g/cm³, which stands in for the glass. The channel's atoms with one, two and three bonds to O or N number 2, 6 and 1 at interface 1, and 2, 6 and 1 at interface 2. The cell is one of 48 networks that were annealed by switching bonds under a model of springs, with eight H atoms on chosen sorts of site. The learned potential PET-MAD relaxed the lowest, and r²SCAN chose among eight for a low energy, a clean gap, a small field in the channel and a usual density. The first choice broke bonds as it aged, and this is a later one. The cell was aged until 47 anneals and pushes with PET-MAD proposed nothing that r²SCAN put 0.01 eV lower. r²SCAN then relaxed its atoms and its period. A real interface has many local structures, and this is only one.", "method": "Plane-wave PAW DFT in our DFT code, with waves that fade out about a cutoff of 510 eV and end at 561, the one k-point (¼, ¼, ¼) and 0.01 eV of Gaussian smearing. The meta-GGA r²SCAN and the screened hybrid HSE06 each relaxed all the atoms, at a fixed lattice. The learned potential PET-MAD, which knows no charge, relaxed 70 starts near this site and proposed 20 forms. Rough neutral single points, and then the relaxed states' orbitals, suggested which charges could be stable with the Fermi level between about -1.5 and 2.7 eV on HSE06's scale below. No charge past ±4 was tried, nor past ±2 in a cell that differs from the clean one only by an O atom or an added H. r²SCAN relaxed the likeliest forms, and some that were built by rule, with the charge +3, +2, +1, 0 or −1. In each charge that it held, it also relaxed any new form among the lowest two that another learned potential found from those forms and 32 or more distortions. That search had two rounds, whose starts and forms are counted together, repeats included. The second had more and other distortions, and handed up to twice as many forms to r²SCAN. In the end each charge's Gaussian was moved across the layers from the defect's centre, by its fitted dipole over that charge and by 4 Å at most. The dipole was fitted again there, and that correction is the one used unless it gave a lower energy. The forms were then ranked again. HSE06 relaxed the lowest of them and further starts, with the charge +1, 0 or −1. Each charge's lowest state was then solved again, in every functional, with a free spin and a search for lower electronic states. A charge counts only if it stays at the defect. Its periodic images are removed by this study's own solution of Komsa and Pasquarello's model, with a Gaussian charge and a fitted dipole between layers of calculated permittivity, lined up at the far atoms. As a check, HSE06 relaxed each state again in a cell of twice the area, without that search. A layer's band edges are calculated apart, in the same functional on a k-mesh, and lined up by the potential at its inner atoms. They are the bulk material's, and lack a thin layer's confinement, though a monolayer's are those of the lone sheet. A crystal's have r²SCAN's shift from spin–orbit coupling, which nothing else has, and a glass's lie in the tails of its bands. No energy has vibrations or temperature.", "known_errors": "Against 10 measured levels of dangling bonds at Si and SiC under SiO₂, HSE06 was 0.58 eV off on average (28% of the gap). That failed our check, as it did no better between like cases than predicting no change. On Si its +1/0 levels were on average 0.31 eV too low (28%), and its 0/−1 levels 0.13 eV too high (12%). On SiC those of a C adatom over a second-layer C, which may not be the measured centre, were 2.01 eV too high (62%). Against 46 measured levels of main-group defects in bulk crystals, placed in the middle of such stacks' channels, HSE06 gave a value for 43, and was 0.13 eV off on average (7% of the gap). That missed our marks, but beat predicting no change between like cases. Against 24 measured levels of transition metals placed likewise, HSE06 was 0.18 eV off on average (13% of the gap). That passed our check. Against 9 measured levels in insulators, which are less surely assigned, HSE06 gave a value for 7, and was 0.54 eV off on average (8% of the insulator's calculated gap), mostly too low. That missed our marks, but beat predicting no change between like cases. Against 36 measured valence offsets at insulators, HSE06 was 0.73 eV off on average (36% of their size), mostly too low. That missed our marks, but beat predicting no change between like cases. HSE06's isotropic hyperfine couplings were a median of 22% from 9 measured ones. That missed our marks, but beat predicting no change between like cases. A 4×4 k-mesh moved r²SCAN's formation energies of seven defects by up to 0.03 eV (about 1%) in a stack on Si that is 12 Å wide, and a Si vacancy's by 0.18 eV (about 5%) in one of 11 Å. The search for forms had one round unless the method says two, and it can miss a lower one, above all in a glass. After one round, a harder search put some charge over 0.1 eV lower in r²SCAN in 18 of 70 random defects, by 0.55 eV on average (19% of those formation energies) and up to 1.3. After two, a third round did so in 8 of 50 others, by 0.47 eV on average (23% of those formation energies) and up to 1.0. A state with fewer than two unpaired electrons had our DFT code's light search for lower electronic states, and its standard one lowered none of 180 such states. In 139 defects, VASP's r²SCAN levels on the same structures differed by 0.02 eV on average (0.8% of the first layer's HSE06 gap).", "notes": ["The defect may have further levels in its own layer's wider gap, since a charge whose orbital lies in the bands of Si can't be kept on it here.", "At a level outside the gap of Si, one of the two charges would in time give its carrier to those bands. It stays at the defect here, since this thin cell's gap is wider or its own atoms hold it."], "conventions": "Edges, levels and orbitals count from each functional's own valence edge of Si, where that layer comes nearest to the defect. A formation energy has the Fermi level there, and exchanges atoms with N₂ molecules. Atoms keep their numbers in the clean stack. The near atoms' places count from the defect's centre, with z across the layers. Each is at its periodic image nearest that, so a bond may cross the cell's edge. An IAO charge is an atom's charge in our DFT code's intrinsic atomic orbitals. A distortion includes any shift of whole layers against each other, which so small a cell can exaggerate.", "the_site_in_the_clean_stack_in_HSE06": {"atoms": [{"atom": "N128", "bonds_angstrom": ["Si 1.744", "Si 1.761", "Si 1.795"], "bond_angles_degrees": [87.8, 114.3, 154.8], "iao_charge": -1.09}], "distances_between_its_neighbours_angstrom": [2.47, 2.97, 3.42]}, "band_edges_eV": {"HSE06": {"Si": {"valence": 0.0, "conduction": 1.13}, "amorphous Si₂N₂O": {"valence": -1.52, "conduction": 3.49}}, "HISS": {"Si": {"valence": 0.0, "conduction": 1.41}, "amorphous Si₂N₂O": {"valence": -1.81, "conduction": 4.07}}, "TASK": {"Si": {"valence": 0.0, "conduction": 1.0}, "amorphous Si₂N₂O": {"valence": -1.41, "conduction": 3.89}}, "r²SCAN": {"Si": {"valence": 0.0, "conduction": 0.76}, "amorphous Si₂N₂O": {"valence": -1.16, "conduction": 2.91}}, "G₀W₀ from HSE06, in the bulk crystal, on HSE06's scale, with no like correction to the defect's levels": {"known_error": "G₀W₀'s edges aren't shown to be better than the hybrids'. It has no vertex terms or vibrations, its gap of Si is 1.41 eV, or 26% over the 1.12 measured at room temperature, and a start from r²SCAN made seven crystals' gaps 6 to 15% narrower.", "Si": {"valence": -0.55, "conduction": 0.86}}}, "lowest held charges as the Fermi level rises through the gap of Si": {"HSE06": ["+1"], "HISS": ["+1"], "TASK": ["+1"], "r²SCAN": ["+1"]}, "charge_transition_levels": [{"charges": "+1/0", "eV": {"HSE06": 1.56, "HISS": 1.54, "TASK": 1.26, "r²SCAN": 1.08}, "against Si": {"over the conduction edge": ["HSE06", "HISS", "TASK", "r²SCAN"]}, "in_HSE06": {"both_charges_can_be_the_lowest": false, "mass_weighted_distortion_angstrom_root_u": 10.5, "note": "The two charges differ in their bonds, so the distortion and any relaxation energy include that rebonding, which may have a barrier.", "from the edges of Si, eV": {"over_valence": 1.56, "under_conduction": -0.43}, "from the edges of amorphous Si₂N₂O, eV": {"over_valence": 3.08, "under_conduction": 1.93}, "eV in a cell of twice the area": 1.61}}, {"charges": "+1/−1", "eV": {"HSE06": 1.28, "HISS": 1.43, "TASK": 1.12, "r²SCAN": 0.92}, "against Si": {"over the conduction edge": ["HSE06", "HISS", "TASK", "r²SCAN"]}, "in_HSE06": {"both_charges_can_be_the_lowest": true, "mass_weighted_distortion_angstrom_root_u": 11.6, "note": "The two charges differ in their bonds, so the distortion and any relaxation energy include that rebonding, which may have a barrier.", "from the edges of Si, eV": {"over_valence": 1.28, "under_conduction": -0.15}, "from the edges of amorphous Si₂N₂O, eV": {"over_valence": 2.79, "under_conduction": 2.21}, "eV in a cell of twice the area": 1.3}}, {"charges": "0/−1", "eV": {"HSE06": 1.0, "HISS": 1.32, "TASK": 0.98, "r²SCAN": 0.75}, "against Si": {"in the gap": ["HSE06", "HISS", "TASK", "r²SCAN"]}, "in_HSE06": {"both_charges_can_be_the_lowest": false, "mass_weighted_distortion_angstrom_root_u": 1.8, "from the edges of Si, eV": {"over_valence": 1.0, "under_conduction": 0.13}, "from the edges of amorphous Si₂N₂O, eV": {"over_valence": 2.51, "under_conduction": 2.5}, "at the fixed atoms of charge −1": {"vertical_level_eV": 0.28, "relaxation_energy_eV": 0.71}, "eV in a cell of twice the area": 0.99}}], "U = E(q+1) + E(q−1) − 2E(q), in eV, by q": {"0": {"HSE06": -0.56, "HISS": -0.23, "TASK": -0.28, "r²SCAN": -0.33}}, "charge_states": [{"charge": "+1", "formation_energy_eV": {"HSE06": 1.24, "HISS": 1.49, "r²SCAN": 1.77}, "in_HSE06": {"net_spin_moment_mu_B": 0, "atoms": [{"atom": "Si112", "bonds_angstrom": {"N134": 1.809, "Si104": 2.358, "Si103": 2.478, "Si199": 2.494}, "bond_angles_degrees": [94.8, 100.3, 105.4, 107.4, 114.7, 134.1], "iao_charge": 0.34, "iao_charge_in_the_clean_stack": 0.84}, {"atom": "Si189", "bonds_angstrom": {"O237": 1.616, "N161": 1.753, "N155": 1.801, "N146": 1.846}, "bond_angles_degrees": [97.7, 99.4, 100.0, 102.8, 128.5, 133.0], "iao_charge": 1.58, "iao_charge_in_the_clean_stack": 1.59}, {"atom": "Si199", "bonds_angstrom": {"N159": 1.754, "N141": 1.782, "N146": 1.832, "Si112": 2.494}, "bond_angles_degrees": [93.1, 97.4, 109.8, 111.6, 119.1, 122.9], "iao_charge": 1.16, "iao_charge_in_the_clean_stack": 1.48}, {"atom": "N126", "bonds_angstrom": {"Si211": 1.721, "Si193": 1.782, "Si179": 1.812}, "bond_angles_degrees": [104.2, 104.2, 151.5], "iao_charge": -1.09, "iao_charge_in_the_clean_stack": -1.13}, {"atom": "Si209", "bonds_angstrom": {"N139": 1.695, "N143": 1.71, "N129": 1.755, "N152": 1.853}, "bond_angles_degrees": [87.2, 88.6, 103.4, 117.9, 127.0, 130.6], "iao_charge": 1.47, "iao_charge_in_the_clean_stack": 1.46}, {"atom": "N155", "bonds_angstrom": {"Si191": 1.698, "Si216": 1.712, "Si189": 1.801}, "bond_angles_degrees": [105.4, 107.4, 132.9], "iao_charge": -1.12, "iao_charge_in_the_clean_stack": -1.14}, {"atom": "Si211", "bonds_angstrom": {"N140": 1.689, "N161": 1.709, "N126": 1.721, "N129": 1.723}, "bond_angles_degrees": [93.3, 106.9, 108.4, 113.8, 116.1, 118.0], "iao_charge": 1.5, "iao_charge_in_the_clean_stack": 1.51}], "distances_across_the_defect_angstrom": {"Si112–Si199": 2.49, "Si189–Si199": 3.32, "Si112–Si189": 4.61}, "new_bonds_angstrom": {"Si112–Si199": 2.49, "N126–Si211": 1.72, "N152–Si209": 1.85, "N155–Si189": 1.8}, "broken_bonds_angstrom": {"N126–Si209": 2.4, "N155–Si211": 2.89}, "largest_move_of_a_host_atom_angstrom": {"within 5 Å": 1.23, "beyond": 0.63}, "included_correction_for_periodic_images_eV": 0.12, "near_atoms_angstrom": {"Si199": [1.23, -0.24, 0.82], "Si112": [0.23, -1.12, -1.29], "N146": [1.15, 1.56, 1.15], "N141": [0.39, -1.44, 1.83], "N134": [0.06, -2.82, -0.67], "O237": [-0.77, 2.86, -0.27], "Si189": [-0.33, 2.66, 1.28], "Si215": [-0.31, -2.79, 1.0], "N159": [2.85, -0.86, 1.02], "Si103": [-1.86, -0.66, -2.54], "N161": [-1.12, 1.95, 2.67], "Si104": [2.03, -0.79, -2.78], "O235": [-1.89, -2.68, 1.33], "Si186": [0.39, -1.4, 3.53], "O239": [-3.32, 0.65, 1.92], "Si185": [2.22, 2.67, 1.96], "Si109": [-0.24, 3.97, -1.41], "Si211": [-0.18, 2.54, 3.97], "N140": [1.26, 3.11, 3.31], "N155": [-0.39, 4.4, 1.76], "N126": [0.2, 1.45, 5.25], "Si191": [1.04, 4.68, 2.63], "Si193": [-1.2, 0.35, 5.33], "Si216": [-0.76, -5.71, 0.91], "N129": [-0.96, 3.66, 5.02], "Si179": [1.85, 1.96, 5.78], "N143": [1.6, 3.7, 5.93], "Si209": [-0.01, 3.5, 6.49], "N139": [-0.26, 2.55, 7.87], "N152": [-1.09, 4.77, 7.28]}}, "change of HSE06's formation energy in a cell of twice the area, eV": -0.04, "higher_forms_without_the_electronic_search": {"r²SCAN": [{"eV_higher": 0.96, "net_spin_moment_mu_B": 0, "new_bonds_angstrom": {"Si105–O237": 1.65, "Si109–Si189": 2.55, "Si112–Si199": 2.48, "N126–Si211": 1.74, "N152–Si209": 1.87, "N155–Si189": 1.82}, "broken_bonds_angstrom": {"Si105–Si109": 3.11, "N126–Si209": 2.35, "N155–Si211": 2.84, "Si189–O237": 3.11}}, {"eV_higher": 1.67, "net_spin_moment_mu_B": 0, "new_bonds_angstrom": {"Si112–Si199": 2.46, "N140–Si189": 2.19}}, {"eV_higher": 1.71, "net_spin_moment_mu_B": 0, "new_bonds_angstrom": {"Si112–Si199": 2.51}}, {"eV_higher": 1.86, "net_spin_moment_mu_B": 0, "new_bonds_angstrom": {"Si199–O228": 1.85}}]}}, {"charge": "0", "formation_energy_eV": {"HSE06": 2.8, "HISS": 3.03, "r²SCAN": 2.85}, "in_HSE06": {"net_spin_moment_mu_B": 1, "atoms": [{"atom": "Si112", "bonds_angstrom": {"N134": 1.798, "Si104": 2.363, "Si199": 2.459, "Si103": 2.478}, "bond_angles_degrees": [92.3, 99.5, 105.6, 107.0, 116.5, 136.3], "iao_charge": 0.33, "iao_charge_in_the_clean_stack": 0.84}, {"atom": "Si189", "bonds_angstrom": {"O237": 1.626, "N161": 1.749, "N146": 1.755}, "bond_angles_degrees": [104.2, 110.0, 111.9], "iao_charge": 1.21, "iao_charge_in_the_clean_stack": 1.59}, {"atom": "Si199", "bonds_angstrom": {"N159": 1.714, "N141": 1.742, "N146": 1.758, "Si112": 2.459}, "bond_angles_degrees": [95.8, 101.0, 112.7, 113.0, 115.1, 117.4], "iao_charge": 1.17, "iao_charge_in_the_clean_stack": 1.48}], "distances_across_the_defect_angstrom": {"Si112–Si199": 2.46, "Si189–Si199": 2.78, "Si112–Si189": 3.68}, "new_bonds_angstrom": {"Si112–Si199": 2.46}, "largest_move_of_a_host_atom_angstrom": {"within 5 Å": 0.39, "beyond": 0.29}, "hirshfeld_spins": {"Si189": 0.59}, "hyperfine_couplings_MHz": [{"atom": "Si189", "isotope": "Si-29", "isotropic": -919.9, "principal_values": [-1046.3, -856.9, -856.5]}, {"atom": "O237", "isotope": "O-17", "isotropic": -47.0, "principal_values": [-67.4, -37.5, -36.2]}, {"atom": "Si199", "isotope": "Si-29", "isotropic": -49.4, "principal_values": [-53.3, -47.9, -46.9]}, {"atom": "N161", "isotope": "N-14", "isotropic": 26.9, "principal_values": [24.4, 24.8, 31.5]}], "localised_orbitals": [{"eV": 1.62, "spin": "down", "filling": 0.0, "share_on_the_near_atoms": 0.58, "largest_shares": {"Si189": 0.28, "Si112": 0.05}}], "included_correction_for_periodic_images_eV": 0.0, "near_atoms_angstrom": {"Si199": [1.3, -0.41, 0.81], "Si112": [0.24, -1.18, -1.27], "Si189": [-0.55, 1.67, 0.93], "N146": [1.16, 1.32, 1.12], "N141": [0.43, -1.49, 1.86], "N134": [0.05, -2.85, -0.64], "Si215": [-0.32, -2.79, 1.03], "O237": [-0.58, 2.99, -0.02], "Si103": [-1.85, -0.69, -2.5], "N159": [2.9, -0.99, 1.0], "N161": [-1.28, 1.97, 2.49], "O235": [-1.9, -2.62, 1.34], "Si104": [2.03, -0.82, -2.78], "Si185": [2.01, 2.65, 1.88], "Si186": [0.42, -1.38, 3.56], "O239": [-3.41, 0.59, 1.93], "Si109": [-0.17, 4.0, -1.26]}}, "change of HSE06's formation energy in a cell of twice the area, eV": 0.02}, {"charge": "−1", "formation_energy_eV": {"HSE06": 3.8, "HISS": 4.35, "r²SCAN": 3.6}, "in_HSE06": {"net_spin_moment_mu_B": 0, "atoms": [{"atom": "Si112", "bonds_angstrom": {"N134": 1.803, "Si104": 2.37, "Si199": 2.417, "Si103": 2.463}, "bond_angles_degrees": [93.6, 100.3, 104.7, 106.3, 115.6, 136.5], "iao_charge": 0.36, "iao_charge_in_the_clean_stack": 0.84}, {"atom": "Si189", "bonds_angstrom": {"O237": 1.7, "N146": 1.854, "N161": 1.868}, "bond_angles_degrees": [94.6, 100.3, 102.1], "iao_charge": 0.73, "iao_charge_in_the_clean_stack": 1.59}, {"atom": "Si199", "bonds_angstrom": {"N146": 1.73, "N159": 1.731, "N141": 1.754, "Si112": 2.417}, "bond_angles_degrees": [96.2, 99.0, 112.7, 113.8, 114.4, 118.7], "iao_charge": 1.15, "iao_charge_in_the_clean_stack": 1.48}], "distances_across_the_defect_angstrom": {"Si112–Si199": 2.42, "Si189–Si199": 2.74, "Si112–Si189": 3.46}, "new_bonds_angstrom": {"Si112–Si199": 2.42}, "largest_move_of_a_host_atom_angstrom": {"within 5 Å": 0.48, "beyond": 0.32}, "localised_orbitals": [{"eV": 0.49, "spin": "both", "filling": 1.0, "share_on_the_near_atoms": 0.84, "largest_shares": {"Si189": 0.47}}], "included_correction_for_periodic_images_eV": 0.1, "near_atoms_angstrom": {"Si199": [1.29, -0.39, 0.8], "Si112": [0.25, -1.16, -1.24], "Si189": [-0.67, 1.53, 0.74], "N146": [1.14, 1.31, 1.09], "N141": [0.45, -1.5, 1.87], "N134": [0.05, -2.84, -0.64], "Si215": [-0.31, -2.79, 1.03], "O237": [-0.49, 3.07, 0.04], "Si103": [-1.83, -0.68, -2.47], "N159": [2.9, -0.99, 1.0], "N161": [-1.29, 1.95, 2.45], "O235": [-1.9, -2.62, 1.34], "Si104": [2.02, -0.81, -2.77], "Si185": [1.95, 2.62, 1.84], "Si186": [0.42, -1.38, 3.56], "O239": [-3.47, 0.58, 1.96], "Si109": [-0.15, 4.01, -1.22]}}, "change of HSE06's formation energy in a cell of twice the area, eV": 0.01}], "charges_tried_and_not_held": {"r²SCAN": {"+3": "a hole lay in the stack's own filled states, wholly or in part", "+2": "a hole lay in the stack's own filled states, wholly or in part"}}, "agreement_of_the_functionals": {"formation_energies_of_one_sign": "3 of 3"}, "run_times": ["r²SCAN relaxation in our DFT code, 27 runs (243 to 244 atoms): 43 to 732 s each on 16 vCPUs (AMD EPYC, Intel Xeon, Intel Xeon 6975P-C).", "search of the defect's forms with the learned potential PET-MAD, 2 runs (243 atoms): 326 to 349 s each on 16 vCPUs (AMD EPYC, Intel Xeon).", "r²SCAN single point with a search for lower states in our DFT code, 4 runs (243 to 244 atoms): 87 to 216 s each on 16 vCPUs (AMD EPYC, Intel Xeon, Intel Xeon 6975P-C).", "r²SCAN rough single points on the proposed forms in our DFT code, 6 runs (243 atoms): 31 to 160 s each on 16 vCPUs (AMD EPYC, Intel Xeon).", "relaxations with a learned potential, and not DFT, 6 runs (243 atoms): 5 to 13 s each on one shared H100.", "HSE06 relaxation in our DFT code, 4 runs (243 to 244 atoms): 251 to 1,467 s each on 16 vCPUs (AMD EPYC, Intel Xeon).", "HSE06 single point with a search for lower states in our DFT code, 5 runs (243 to 244 atoms): 364 to 955 s each on 32 vCPUs (AMD EPYC, Intel Xeon).", "HISS single point with a search for lower states in our DFT code, 4 runs (243 to 244 atoms): 365 to 905 s each on 32 vCPUs (AMD EPYC).", "TASK single point with a search for lower states in our DFT code, 4 runs (243 to 244 atoms): 93 to 373 s each on 16 vCPUs (AMD EPYC, Intel Xeon).", "HSE06 relaxation in our DFT code (488 atoms): 35 s on one H200.", "HSE06 relaxation in our DFT code, 2 runs (487 atoms): 577 to 905 s each on 32 vCPUs (AMD EPYC).", "HSE06 relaxation in our DFT code (487 atoms): 56 s on one H100."]}